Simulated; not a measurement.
{"formula": "CaCmV2O6", "space_group": "Pc", "property": "refractive index and optical absorption", "method": {"name": "r²SCAN+U by independent particles, moved to HSE06's gap, without excitons, local fields, phonons or spin–orbit coupling", "program": "dft", "known_error": "We have no test on magnets, and in our tests on 54 other crystals with direct gaps over 1.2 eV, it missed the refractive index measured below the gap by 3% on average."}, "notes": ["HSE06 can hold up moments and open a false gap in a compound that is really a metal, as many with one d electron or a mixed valence are.", "The onsets share the error of HSE06's gap. We have no test on such magnets, and in our tests on four magnetic dioxides of actinides HSE06 missed the measured gap by 0.3 eV on average.", "Coordinates of k are in the reciprocal axes of the conventional cell.", "The remaining notes are on the crystal's structure and ground state.", "Nearly all the compounds of Cm from which the hull is built are copies of like elements' compounds, so a missing competing phase is likelier than usual.", "In our tests on oxides, the gap in r²SCAN with a U missed measured ones by 0.5 eV on average, and was about as often too wide as too narrow.", "r²SCAN+U can choose the wrong magnetic order, or give one to a crystal that really has none."], "caution": "Some of these results are doubtful; see the notes after them.", "values": {"refractive_index_at_long_wavelengths": 2.62, "electronic_permittivity": 6.84, "refractive_index_at_589_nm": 2.56, "refractive_index_at_589_nm_by_polarisation": {"nearly perpendicular to the ab plane": 2.71, "along b": 2.62, "at 6° from a": 2.47}, "birefringence_at_long_wavelengths": 0.263, "birefringence_at_589_nm": 0.241, "abbe_number": null, "onset_of_direct_absorption_at_1_per_μm_eV": 1.86, "onset_above_band_gap_eV": 0.15, "onset_of_direct_absorption_at_10_per_μm_eV": 1.9, "direct_absorption_at_589_nm_per_μm": 53, "efficiency_of_an_ideal_solar_cell_0.5_μm_thick_by_direct_absorption_percent": 23.1}, "structure": {"cell": {"a": 5.372, "b": 5.501, "c": 9.287, "beta": 124.91}, "sites": [["Ca", "2a", 0, 0.2017, 0], ["Cm", "2a", 0.4742, 0.2998, 0.4988], ["V", "2a", 0.2378, 0.2484, 0.7499], ["V", "2a", 0.7376, 0.247, 0.2485], ["O", "2a", 0.0749, 0.0421, 0.2919], ["O", "2a", 0.4029, 0.4591, 0.2061], ["O", "2a", 0.4883, 0.0434, 0.7058], ["O", "2a", 0.5781, 0.2678, 0.0099], ["O", "2a", 0.8963, 0.2285, 0.4889], ["O", "2a", 0.9916, 0.4603, 0.7937]], "relaxed_in": "r²SCAN+U (U = 1 eV on V)", "starting_structure": "a guess, made by putting other elements into another crystal's structure, with its cell estimated from like compounds, by learned potentials and a fit to DFT's volumes"}, "ground_state": {"method": "r²SCAN+U", "program": "dft", "energy_above_hull_meV_per_atom": 0, "magnetic_order": "ferrimagnetic"}, "notes_on_the_results": {"notes": ["Every transition is moved up by 1.15 eV, which makes the least direct gap 1.86 eV, as in HSE06. The band gap in HSE06 is 1.71 eV, and without phonons nothing is absorbed between the two.", "The transition across r²SCAN+U's least direct gap, at the zone-boundary point k = (0.5, 0, 0), is weak: its Kane energy 2|p|²/m is 0.28 eV, as a mean over polarisations. The first transition at that point whose mean Kane energy is 1 eV or more lies 2.66 eV higher. But absorption is strong just above that gap, so the transition across the least direct gap doesn't describe the edge.", "Up to 9 eV, the mean ε₂, smoothed by 0.1 eV, has peaks of 13 at 2.0 eV, 2.0 at 3.2 eV and 4.1 at 4.6 eV.", "Light of 589 nm lies above the direct gap, so the index there is the real part of a complex one, which we haven't tested and which can change fast with the wavelength. The mean index doesn't rise from 656 nm to 486, where it is 4.46 and 1.75, so it has no Abbe number.", "Sunlight (AM1.5G) offers 22.1 mA/cm² above the band gap of 1.71 eV, of which a film 500 nm thick on a mirror, with no reflection at its front, absorbs 17.8 by direct transitions. With only the radiative loss of a perfect absorber with that gap, a film's efficiency would be 23.1%. That is as uncertain as the absorption near the edge.", "The shift exceeds the gap that it corrects, so the strength of the absorption near the edge is uncertain. Where that absorption is strong, the index is uncertain too, even at long wavelengths. In a magnet one shift for all transitions is crude, and those within an ion's own shell, which colour many such crystals, are missing. With Cm, spin–orbit coupling could lower the edge by anything from almost nothing to about 1.2 eV, and no value from this spectrum is corrected for that. If p, d or f levels of Cm form a band edge, spin–orbit coupling mixes them, which can brighten a weak or forbidden transition, though not one that parity forbids. r²SCAN+U misplaces the f levels of Cm, so the transitions from or to them are unreliable."]}, "run_times": {"this_property": ["HSE06 single point with band energies (20 atoms, 36 k-points, bands at 11 k-points, spin-polarised): 9.3 min on 16 vCPUs (Intel Xeon).", "r²SCAN+U single point with independent-particle optics, 2 runs (20 atoms, 192 k-points, spin-polarised): 3.4 min (1 k-point for the optics, 79 empty bands) and 39 min (107 empty bands, k·p interpolation between the k-points) on 16 vCPUs (Intel Xeon).", "Together these used 14 vCPU-hours."]}}